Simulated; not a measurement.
{"formula": "PO2F", "space_group": "P2_12_12_1", "property": "electronic permittivity and Born charges", "method": {"name": "HSE06 perturbation theory, with the ions held, on the structure from r²SCAN+rVV10", "program": "dft", "known_error": "In our tests of HSE06 on 19 crystals without moments, the electronic permittivity was typically 2% from the measured one, and at worst 35% too low."}, "notes": ["The indices and the reflectance, at normal incidence, hold well below the gap and above the vibrations, and the polarisability is by Clausius and Mossotti's relation. A single permittivity is a mean over directions, and the single index and the reflectance follow from the mean electronic permittivity. The principal indices are listed lowest first, and the birefringence is their spread.", "Tensors have x along a and y in the plane of a and b, and a Born tensor is that of the atom at its site's listed position, with a row for each direction of the field. An element's sites are numbered in the structure's order.", "The structure's stability wasn't tested in HSE06.", "The remaining notes are on the crystal's structure and ground state.", "The gap in r²SCAN+rVV10 is typically 20 to 30% too narrow, by our tests."], "caution": "The crystal's structure or ground state is in some doubt; see the notes after the results.", "values": {"electronic_permittivity": 2.27, "refractive_index": 1.51, "principal_refractive_indices": [1.461, 1.529, 1.534], "birefringence": 0.073, "reflectance_below_the_gap": 0.041, "electronic_polarisability_Å3_per_formula_unit": 3.46, "electronic_permittivity_tensor": [[2.35, 0, 0], [0, 2.13, 0], [0, 0, 2.34]], "born_charges_e": [{"site": "P", "mean": 3.58, "tensor": [[4.08, -0.18, 0.46], [0.04, 3.1, -0.09], [-0.27, -0.3, 3.56]]}, {"site": "O1", "mean": -1.66, "tensor": [[-2.5, 0.49, -1.12], [0.41, -0.85, 0.33], [-0.84, 0.33, -1.63]]}, {"site": "O2", "mean": -1.11, "tensor": [[-1.03, 0.02, -0.04], [0, -0.94, -0.11], [0.08, -0.11, -1.35]]}, {"site": "F", "mean": -0.81, "tensor": [[-0.54, -0.04, 0.05], [-0.04, -1.31, 0.18], [-0.01, 0.01, -0.58]]}]}, "structure": {"cell": {"a": 4.597, "b": 4.745, "c": 8.902}, "sites": [["P", "4a", 0.3104, 0.1588, 0.0941], ["O", "4a", 0.134, 0.2812, 0.9558], ["O", "4a", 0.2365, 0.2608, 0.2421], ["F", "4a", 0.2192, 0.158, 0.5698]], "relaxed_in": "r²SCAN+rVV10", "starting_structure": "a calculated one from the Open Quantum Materials Database"}, "ground_state": {"method": "r²SCAN+rVV10", "program": "dft", "energy_above_hull_meV_per_atom": 15, "magnetic_order": "none"}, "notes_on_the_results": {"notes": ["The remaining notes are on the crystal's structure and ground state.", "The crystal's relaxation moved far from the starting structure."]}, "run_times": {"this_property": ["HSE06 single point (16 atoms, 18 k-points): 15 s on 16 vCPUs (Intel Xeon).", "HSE06 DFPT permittivity and Born charges with their ground state (16 atoms, 18 k-points, further k-points of its own for the field's response): 67 s on 16 vCPUs (Intel Xeon).", "Together these used 22 vCPU-minutes."]}}